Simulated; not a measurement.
{"formula": "SrLaNi2Sn4", "space_group": "Amm2", "property": "orbital make-up of the electronic states", "method": {"name": "r²SCAN, with Löwdin's projections of the states", "program": "our DFT code", "known_error": "In our tests on 61 crystals, our DFT code and VASP agreed within 0.05 eV on a centre and 1 point on a share nine times in ten, but another choice of orbitals often changes a share by 10 to 60% of itself, and typically moves a centre by 0.1 eV, or by 0.3 for an early metal's d and 0.7 for a metal's p."}, "notes": ["Our DFT code projects the states on free atoms' orbitals, made orthogonal by Löwdin's method, and our own script averages over energy, so counts and shares are approximate.", "A shell's centre is the mean energy of the middle 80% of its filled states, over all its element's atoms, and its marks are the means around their 10% and 90% points. Its count includes its share of the bonds, so a formally empty shell has one too.", "Energies are from the Fermi level, and states are counted down to −12 eV, or −17 for La 5d, Sn 5s and Sn 5p. A shell may have gaps between its marks, so its centre is a mean and needn't be a level. Weight in a distant band can pull a mark far out, and the centre too.", "Densities of states are of both spins, and are converged to about 5%, except beside narrow peaks and in dips. Those at the Fermi level are averaged over about 0.1 eV, so beside a steep edge they take in its tail.", "The rest of the states lies in shells that aren't named, such as most elements' outer s, or in no orbital, as between the atoms. Most metals' empty p shells aren't projected on, so their neighbours' counts and shares take in part of that weight.", "The empty d shell of Sr is projected on for the shares, and not for the counts.", "The d shells of Sr and La are wide enough to take in part of the neighbours' states, so their weight in the filled states and at the Fermi level can be too high.", "The f shell of La is empty in the free atom, so its count is mixed in from other states, and its weight in the filled states and at the Fermi level depends much on the projection.", "These states are calculated without spin–orbit coupling, which would split Sn 5p."], "structure": {"cell": {"a": 4.537, "b": 4.553, "c": 18.528}, "sites": [["Sr", "2a", 0, 0, 0], ["La", "2b", 0.5, 0, 0.2209], ["Ni", "2a", 0, 0, 0.7889], ["Ni", "2b", 0.5, 0, 0.4253], ["Sn", "2a", 0, 0, 0.3589], ["Sn", "2a", 0, 0, 0.6553], ["Sn", "2b", 0.5, 0, 0.5616], ["Sn", "2b", 0.5, 0, 0.8578]], "relaxed_in": "r²SCAN", "starting_structure": "a calculated one from the Open Quantum Materials Database"}, "values": {"filled_shells": {"La 5d": {"electrons_per_atom": 2.2, "centre_eV": -2.26, "lower_mark_eV": -7.2, "upper_mark_eV": -0.4}, "La 4f": {"electrons_per_atom": 0.2, "centre_eV": -1.51, "lower_mark_eV": -4.6, "upper_mark_eV": -0.2}, "Ni 3d": {"electrons_per_atom": 9.0, "centre_eV": -1.84, "lower_mark_eV": -2.9, "upper_mark_eV": -1.0}, "Sn 5s": {"electrons_per_atom": 1.4, "centre_eV": -7.6, "lower_mark_eV": -9.6, "upper_mark_eV": -3.6}, "Sn 5p": {"electrons_per_atom": 3.0, "centre_eV": -2.72, "lower_mark_eV": -6.3, "upper_mark_eV": -0.7}}, "states_at_the_fermi_level_per_eV_per_atom": 0.44, "mean_states_per_eV_per_atom_in_ranges_from_the_fermi_level": {"−1.5 to 0 eV": 0.79, "−0.3 to 0 eV": 0.48, "0 to 0.3 eV": 0.42, "0 to 1.5 eV": 0.39}, "shares_at_the_fermi_level_percent": {"Sn 5p": 32, "Ni 3d": 30, "La 5d": 17, "Sr 4d": 8, "Sn 5s": 5, "La 4f": 2, "the rest": 5}, "states_at_the_fermi_level_per_eV_per_atom_of_its_element": {"Sr 4d": 0.29, "La 5d": 0.6, "La 4f": 0.085, "Ni 3d": 0.52, "Sn 5s": 0.044, "Sn 5p": 0.28}}, "ground_state": {"method": "r²SCAN", "program": "our DFT code", "energy_above_hull_meV_per_atom": 0, "magnetic_order": "none"}, "notes_on_the_results": {"notes": ["Within 1.5 eV of the Fermi level the density of states, per eV and atom and averaged over about 0.1 eV, is highest (1.57) at the lower end of that range. Within 1.5 eV of the Fermi level it is lowest (0.30) at +0.75 eV."]}, "run_times": {"this_property": ["Our DFT code, r²SCAN single point with density of states, 2 runs (8 atoms, 8×8×8 k-mesh, 15×15×15 k-mesh for the density of states): 80 to 87 s each on 16 vCPUs (AMD EPYC).", "Of these, the runs added for the analysis of the shells (methods run: r²SCAN) used 23 vCPU-minutes.", "Of these, the runs added for the analysis of the Fermi level (methods run: r²SCAN) used 21 vCPU-minutes.", "A calculation may also rest on runs that weren't added for it."]}}